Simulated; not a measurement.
{"film": "porous organosilicate glass (SiCOH) with two methyl groups to three Si", "guest": "Ti", "method": "Plane-wave PAW DFT in our DFT code, at Γ, in fixed periodic cells with one added atom of the guest. Many starts were proposed by a learned potential, and r²SCAN found every structure here, with a cutoff of 330 eV, coarse grids and a held total spin. Energies are single points at those structures, with a free spin and the program's search for lower electronic states, in r²SCAN, r²SCAN+rVV10 and PBEsol at 570 eV, and in HSE06 and DD-PBE0 at 510 eV. (The cutoffs are smooth, and the program's warnings quote their upper ends, 10% higher.) Another method may prefer another site, spin or path than r²SCAN's. DD-PBE0 is PBE0 with 1/ε∞ of exact exchange, here 0.54. A full shell with a wide gap was tested for a magnetic state only in r²SCAN. There is no spin–orbit coupling, and no thermal or zero-point term. A cell's highest filled and lowest empty Kohn–Sham levels are given where they lie at the guest, shifted for its images, which can put them outside the gap.", "cells": "The film is modelled by 5 periodic cells, with no surface, which were chosen from 12 for a low energy and a wide gap. Each was built from chosen groups, with no dangling bond, by Wooten, Winer and Weaire's bond switching on our own rough springs, at a chosen 1.12 g/cm³ and around a pore about 1 nm wide, so its chemistry is assumed, and a deposited film has more defects. The learned potential PET-MAD-S 1.6 then relaxed each, with or without a brief anneal, and kept whichever of 50 or more local disturbances lowered it, and r²SCAN+rVV10 relaxed it to zero stress. This record uses 3 of them.", "check_against_measurements": "We found no measured energy of solution or charge level to check these against. Ten ions' bonds in silica, two silicate glasses and As₂Se₃ were a mean of 3.7% from those in X-ray absorption, and mostly too long, which missed our mark of 3%. The measured ions have compensating charges nearby, which these lack, and six are in a glass of another composition.", "known_errors": "Cells scatter by a median 0.14 eV, and in 10 trials another seed's first search moved the stablest energy by a mean of 0.15 eV (each about 6% of a typical one), and at worst by 0.65 eV. In cells four times as large, 9 energies at charge +1 moved by a mean of 0.02 eV (about 1%), 16 at +2 by 0.10 eV (2%), and 10 at higher charges by 0.25 eV (5%), and at worst by 0.53 eV. About a tenth of charged sites have a potential that is centred away from the guest, and can be further off. VASP's r²SCAN, at the same structures, differed from 21 energies of solution by a mean of 0.04 eV (1.5%). A search twice as hard found a site over 0.1 eV lower for 16 of 81 charges, and ended that much higher for 3. Real films have rarer and deeper sites, and other defects, than a few small cells do, and their density may differ.", "film_alone": {"atoms_in_a_cell": {"Si": 27, "C": 18, "O": 45, "H": 54}, "density_g_per_cm3": 1.29, "r²SCAN_permittivity_at_Γ_as_a_median_of_three_cells": {"static": 2.59, "optical": 1.85}, "gap_at_Γ_eV": {"r²SCAN": 6.39, "r²SCAN+rVV10": 6.26, "PBEsol": 5.65, "HSE06": 7.02, "DD-PBE0": 10.24}}, "definitions": "An energy of solution is that of moving one atom from its own crystal (hcp Ti, relaxed in each semilocal method on a dense mesh), or from the vacuum, to the lowest site found in a cell. Any electrons go to or from the middle of that method's gap. A real contact sets another Fermi level, and each eV higher adds the charge × 1 eV, so a negative energy needn't mean that the metal dissolves. A charge is the whole cell's, and needn't be the guest's oxidation state. Its images are corrected by Kumagai and Oba's scheme. Charges from 0 to +2 were tried. A learned potential relaxed over 100 starts in a cell, in its voids and its bonds, and at each charge r²SCAN relaxed the lowest few and some others. The guest replaces no atom, so a slow reaction with the film could end lower. A charge has values only if r²SCAN leaves no loose electron, hole or spin in the film in at least half of the cells, though the film's own bonds may take up or give a pair of electrons. A level under 0 or over the gap lies in a band. Two of the film's atoms count as bonded up to 0.33 Å over their covalent radii's sum, unless both are Si, Ge, B or P and they share two or more N, O or C neighbours. A bond is listed as broken or made only if their distance also changes by over 0.5 Å, and a metal's contacts with metals, Si or Ge aren't listed.", "stablest_charge_at_mid-gap": {"r²SCAN": "+1", "r²SCAN+rVV10": "+1", "PBEsol": "+1", "HSE06": "+1", "DD-PBE0": "+2"}, "its_mean_energy_of_solution_eV": {"from_its_crystal": {"r²SCAN": 1.63, "r²SCAN+rVV10": 1.57, "PBEsol": 1.96}, "from_the_free_atom": {"r²SCAN": -3.01, "r²SCAN+rVV10": -3.31, "PBEsol": -3.86, "HSE06": -3.14, "DD-PBE0": -3.95}}, "references'_moments_μB": {"the_free_atom": {"r²SCAN": 4.0, "r²SCAN+rVV10": 4.0, "PBEsol": 4.0, "HSE06": 2.0, "DD-PBE0": 2.0}}, "mean_charge_levels_over_the_valence_edge_eV": {"r²SCAN": {"+2/+1": 2.48, "+1/0": 3.56}, "r²SCAN+rVV10": {"+2/+1": 2.52, "+1/0": 3.6}, "PBEsol": {"+2/+1": 1.9, "+1/0": 3.12}, "HSE06": {"+2/+1": 3.32, "+1/0": 4.29}, "DD-PBE0": {"+2/+1": 5.94, "+1/0": 6.67}}, "methods_agree_on": {"the_stablest_charge": false, "the_sign_from_its_crystal": true, "the_sign_from_the_free_atom": true}, "by_charge": {"0": {"mean_from_its_crystal_eV": {"r²SCAN": 2.0, "r²SCAN+rVV10": 2.03, "PBEsol": 2.25}, "mean_from_the_free_atom_eV": {"r²SCAN": -2.65, "r²SCAN+rVV10": -2.84, "PBEsol": -3.57, "HSE06": -2.36, "DD-PBE0": -1.57}, "r²SCAN_lowest_sites": {"cell 1": {"from_its_crystal_eV": 2.22, "film's_bonds_changed": {"broken": {"Si–O": 1}}, "neighbours_Å": "O 1.93, O 2.24, O 2.25, Si 2.56, O 2.74", "guest's_Bader_charge_e": 1.42, "cell's_moment_μB": 2.0, "guest's_Hirshfeld_moment_μB": 1.63, "highest_filled_level": {"over_the_film's_valence_edge_eV": 4.46, "share_on_the_guest": 0.75}, "lowest_empty_level": {"over_the_film's_valence_edge_eV": 5.98, "share_on_the_guest": 0.78}, "atoms_within_3.6_Å_of_the_guest_xyz": "O -0.08 0.77 1.77; O 0.81 1.15 -1.75; O -1.50 -1.61 0.44; Si 2.33 -1.06 -0.03; O -1.15 -1.38 -2.07; H -2.04 1.94 -0.67; Si 0.12 -0.07 3.12; Si -2.25 -1.98 -1.01; Si 1.97 0.23 -2.57; Si -0.09 2.51 -2.08; C -1.86 2.14 -1.73; O 2.96 -0.47 -1.51; O -0.67 -1.50 2.97; Si -1.71 -2.20 1.98; H -2.22 1.29 -2.31; Si 0.09 -2.08 -2.90"}, "cell 2": {"from_its_crystal_eV": 2.47, "film's_bonds_changed": {"broken": {"Si–O": 1}}, "neighbours_Å": "O 1.94, O 2.29, O 2.29, O 2.45, O 2.47, Si 2.55", "guest's_Bader_charge_e": 1.47, "cell's_moment_μB": 2.0, "guest's_Hirshfeld_moment_μB": 1.61, "highest_filled_level": {"over_the_film's_valence_edge_eV": 4.71, "share_on_the_guest": 0.76}, "lowest_empty_level": {"over_the_film's_valence_edge_eV": 6.0, "share_on_the_guest": 0.77}, "atoms_within_3.6_Å_of_the_guest_xyz": "O 0.01 1.16 1.56; O -1.59 1.29 -1.01; O 0.84 -2.10 0.35; O -1.06 -0.91 -2.01; O -1.44 -1.56 1.25; Si 1.52 1.05 -1.75; Si -1.12 0.68 -2.48; Si -0.11 -2.40 1.69; O 0.32 1.18 -3.00; O -3.24 0.26 0.76; Si -2.95 1.61 -0.11; Si 0.95 1.83 2.65; Si 1.60 -2.91 -0.88; O 0.61 -1.69 2.93; Si -3.05 -1.31 1.04"}, "cell 3": {"from_its_crystal_eV": 1.3, "film's_bonds_changed": {"broken": {"Si–O": 4, "C–H": 2}, "made": {"Si–H": 2, "Si–C": 1, "Si–O": 1}}, "neighbours_Å": "O 1.79, O 1.80, O 1.83, C 2.12, H 2.45", "guest's_Bader_charge_e": 2.22, "cell's_moment_μB": 0, "highest_filled_level": {"over_the_film's_valence_edge_eV": 0.63, "share_on_the_guest": 0.17}, "lowest_empty_level": {"over_the_film's_valence_edge_eV": 4.66, "share_on_the_guest": 0.75}, "atoms_within_3.6_Å_of_the_guest_xyz": "O -0.14 1.64 -0.71; O -1.73 -0.51 -0.14; O 0.46 0.27 1.75; C 1.52 -0.91 -1.16; H -0.09 -2.38 0.57; H 2.18 -0.03 -1.24; H 2.00 -1.57 -0.43; Si -0.25 1.28 2.82; Si -1.06 2.50 -1.73; Si -3.33 -0.20 -0.21; O -1.85 1.03 2.73; Si -1.09 -3.42 0.20"}}}, "+1": {"mean_from_its_crystal_eV": {"r²SCAN": 1.63, "r²SCAN+rVV10": 1.57, "PBEsol": 1.96}, "mean_from_the_free_atom_eV": {"r²SCAN": -3.01, "r²SCAN+rVV10": -3.31, "PBEsol": -3.86, "HSE06": -3.14, "DD-PBE0": -3.12}, "r²SCAN_lowest_sites": {"cell 1": {"from_its_crystal_eV": 1.54, "charge_correction_in_that_eV": 0.52, "film's_bonds_changed": {"broken": {"C–H": 1}}, "neighbours_Å": "H 1.72, C 2.08, O 2.19, O 2.19, O 2.28, O 2.50", "guest's_Bader_charge_e": 1.79, "cell's_moment_μB": 1.0, "guest's_Hirshfeld_moment_μB": 0.93, "highest_filled_level": {"over_the_film's_valence_edge_eV": 1.97, "share_on_the_guest": 0.81}, "lowest_empty_level": {"over_the_film's_valence_edge_eV": 3.45, "share_on_the_guest": 0.8}, "atoms_within_3.6_Å_of_the_guest_xyz": "H -1.11 -0.73 1.10; C 0.14 1.99 0.57; O -1.39 -0.11 -1.69; O 1.54 -0.85 1.31; O 1.18 -1.71 -0.93; H -0.73 1.92 1.26; O 0.88 0.72 -2.23; H 1.04 2.01 1.20; Si 2.44 -1.66 0.16; Si -0.32 -0.07 -2.98; Si -3.05 0.16 -1.52; Si 1.40 -1.26 2.92; Si 0.67 -2.68 -2.18; Si 0.02 3.50 -0.47; Si 1.88 2.04 -2.20"}, "cell 2": {"from_its_crystal_eV": 1.57, "charge_correction_in_that_eV": 0.55, "film's_bonds_changed": {"broken": {"Si–O": 1}}, "neighbours_Å": "O 1.78, O 2.24, O 2.25, O 2.26, O 2.36, Si 2.60", "guest's_Bader_charge_e": 1.79, "cell's_moment_μB": 1.0, "guest's_Hirshfeld_moment_μB": 0.9, "highest_filled_level": {"over_the_film's_valence_edge_eV": 1.45, "share_on_the_guest": 0.84}, "lowest_empty_level": {"over_the_film's_valence_edge_eV": 3.41, "share_on_the_guest": 0.79}, "atoms_within_3.6_Å_of_the_guest_xyz": "O 0.32 1.18 1.30; O -1.35 -1.50 0.96; O -1.57 1.27 -1.00; O 0.96 -2.03 0.29; O -0.94 -0.88 -1.98; Si 1.52 1.04 -1.84; Si -1.14 0.69 -2.49; Si -0.08 -2.40 1.55; O 0.29 1.24 -2.99; O -3.24 0.25 0.73; O 0.51 -1.67 2.85; Si 1.04 1.86 2.61; Si -2.97 1.61 -0.13; Si -3.00 -1.33 0.96; Si 1.69 -2.93 -0.92"}, "cell 3": {"from_its_crystal_eV": 1.78, "charge_correction_in_that_eV": 0.5, "film's_bonds_changed": {"broken": {"C–H": 1}}, "neighbours_Å": "H 1.71, C 2.06, O 2.15, O 2.19, O 2.21", "guest's_Bader_charge_e": 1.77, "cell's_moment_μB": 1.0, "guest's_Hirshfeld_moment_μB": 0.93, "highest_filled_level": {"over_the_film's_valence_edge_eV": 1.83, "share_on_the_guest": 0.82}, "lowest_empty_level": {"over_the_film's_valence_edge_eV": 3.43, "share_on_the_guest": 0.79}, "atoms_within_3.6_Å_of_the_guest_xyz": "H -1.08 1.21 0.54; C 0.19 0.19 -2.04; O -1.45 -1.58 0.17; O 1.36 1.06 1.36; O 0.86 -1.83 0.89; H -0.46 1.07 -2.17; H -0.40 -0.69 -2.34; Si -0.53 -2.72 0.95; Si 2.98 0.85 0.99; Si 0.68 1.90 2.66; Si 2.50 -2.19 0.70; O 3.22 -0.74 0.86; Si -3.13 -1.47 -0.12; H -3.18 0.41 1.42; O -0.29 0.86 3.41; Si 1.68 0.27 -3.10; O 1.29 3.16 -1.08"}}}, "+2": {"mean_from_its_crystal_eV": {"r²SCAN": 2.35, "r²SCAN+rVV10": 2.18, "PBEsol": 2.89}, "mean_from_the_free_atom_eV": {"r²SCAN": -2.3, "r²SCAN+rVV10": -2.7, "PBEsol": -2.94, "HSE06": -2.95, "DD-PBE0": -3.95}, "r²SCAN_lowest_sites": {"cell 1": {"from_its_crystal_eV": 2.26, "charge_correction_in_that_eV": 2.08, "film's_bonds_changed": "none", "neighbours_Å": "O 2.13, O 2.24, H 2.25, O 2.25, O 2.30, O 2.40, H 2.46", "guest's_Bader_charge_e": 1.59, "cell's_moment_μB": 2.0, "guest's_Hirshfeld_moment_μB": 1.75, "highest_filled_level": {"over_the_film's_valence_edge_eV": 0.63, "share_on_the_guest": 0.84}, "lowest_empty_level": {"over_the_film's_valence_edge_eV": 2.1, "share_on_the_guest": 0.8}, "atoms_within_3.6_Å_of_the_guest_xyz": "O -1.81 0.84 0.77; O -0.80 -1.12 -1.77; H 1.70 1.29 -0.72; O -0.02 -1.80 1.36; O 1.37 -1.71 -0.69; O 0.19 1.05 2.15; H 0.64 0.92 -2.19; C 1.10 1.69 -1.56; H 0.38 2.42 -1.20; Si 1.41 -2.41 0.81; Si -1.42 0.83 2.41; Si 0.52 -2.09 -2.09; O -3.13 -0.05 -1.30; Si -2.46 -1.42 -1.87; Si -3.34 0.81 0.06; O 2.72 0.89 1.91; O -1.66 -0.66 2.99; Si -1.20 -2.15 2.51; O 2.60 -1.75 1.64"}, "cell 2": {"from_its_crystal_eV": 2.13, "charge_correction_in_that_eV": 2.08, "film's_bonds_changed": "none", "neighbours_Å": "O 2.27, O 2.29, O 2.29, O 2.30, O 2.33, O 2.40, O 2.43", "guest's_Bader_charge_e": 1.6, "cell's_moment_μB": 2.0, "guest's_Hirshfeld_moment_μB": 1.73, "highest_filled_level": {"over_the_film's_valence_edge_eV": 0.62, "share_on_the_guest": 0.85}, "lowest_empty_level": {"over_the_film's_valence_edge_eV": 2.57, "share_on_the_guest": 0.82}, "atoms_within_3.6_Å_of_the_guest_xyz": "O 0.51 1.55 1.58; O -0.94 -1.98 0.68; O -1.22 1.37 -1.38; O -0.33 -0.83 -2.12; O 0.92 -0.89 1.95; O -2.38 0.03 0.38; O 2.22 0.25 -0.95; Si -0.56 0.69 -2.72; Si 0.61 0.47 2.85; Si 0.25 -2.41 1.76; Si -2.61 1.43 -0.47; O 1.33 2.64 -0.61; Si -2.55 -1.58 0.66; Si 1.99 1.69 -1.74; O 0.88 1.40 -2.90; Si 1.35 2.88 1.01; O -0.87 0.33 3.46; H -1.78 2.79 1.39; Si -0.20 -2.42 -2.65"}, "cell 3": {"from_its_crystal_eV": 2.66, "charge_correction_in_that_eV": 1.99, "film's_bonds_changed": "none", "neighbours_Å": "O 2.18, O 2.19, O 2.22, O 2.26, O 2.27, O 2.30", "guest's_Bader_charge_e": 1.58, "cell's_moment_μB": 2.0, "guest's_Hirshfeld_moment_μB": 1.74, "highest_filled_level": {"over_the_film's_valence_edge_eV": 0.78, "share_on_the_guest": 0.82}, "lowest_empty_level": {"over_the_film's_valence_edge_eV": 2.59, "share_on_the_guest": 0.76}, "atoms_within_3.6_Å_of_the_guest_xyz": "O 1.36 0.72 -1.54; O -1.05 0.46 -1.86; O 0.62 -1.77 1.20; O -1.26 1.19 1.46; O -1.76 -1.16 0.83; O 2.17 0.12 0.74; Si -2.61 0.24 1.11; Si 0.33 0.40 -2.81; Si -0.88 -2.32 1.62; Si 2.80 0.73 -0.68; Si 2.12 -1.25 1.70; O -3.14 0.72 -0.33; Si -2.62 1.10 -1.83; H 0.47 -2.06 -2.72"}}}}, "doubts": ["The cells are too small for a higher charge, which may be stabler.", "Some of these results are doubtful; see the notes after them."], "notes_on_the_results": {"doubts": ["At charge 0, the cells' sites rank quite differently in DD-PBE0 than in r²SCAN, so the mean there is probably too high, and its levels unsure."]}, "run_times": ["the guest's starting places, by geometry alone, 3 runs: 12 to 13 s each on 4 vCPUs (AMD EPYC 9755).", "relaxations with a learned potential, and not DFT, 18 runs (145 atoms): 4 to 37 s each on one shared H100.", "relaxations at each charge, in r²SCAN at the searches' cutoff, in our DFT code, 3 runs (145 atoms): 166 to 217 s each on one H100.", "single points in r²SCAN, then r²SCAN+rVV10, then PBEsol, with the search for lower states, in our DFT code, 12 runs (144 to 145 atoms): 53 to 501 s each on 8 vCPUs (AMD EPYC, AMD EPYC 9755).", "single points in HSE06, then DD-PBE0, with the search for lower states, in our DFT code, 3 runs (144 atoms): 16 to 21 s each on one H200.", "relaxations at each charge, in r²SCAN at the searches' cutoff, in our DFT code, 3 runs (145 atoms): 682 to 1,197 s each on 4 vCPUs (AMD EPYC 9755).", "single points in HSE06, then DD-PBE0, with the search for lower states, in our DFT code, 9 runs (145 atoms): 33 to 103 s each on one H100.", "relaxations of the film with the guest taken out, in r²SCAN at the searches' cutoff, in our DFT code, 3 runs (144 atoms): 465 to 745 s each on 4 vCPUs (AMD EPYC 9755).", "single points in r²SCAN, with the search for lower states, in our DFT code, 3 runs (144 atoms): 87 to 130 s each on 8 vCPUs (AMD EPYC 9755).", "the free atom in r²SCAN, in our DFT code (1 atoms): 245 s on 8 vCPUs (AMD EPYC).", "the free atom in r²SCAN+rVV10, in our DFT code (1 atoms): 95 s on 8 vCPUs (AMD EPYC).", "the free atom in PBEsol, in our DFT code (1 atoms): 60 s on 8 vCPUs (AMD EPYC).", "the free atom in HSE06, in our DFT code (1 atoms): 80 s on 8 vCPUs (AMD EPYC).", "the free atom in DD-PBE0, in our DFT code (1 atoms): 3,390 s on 8 vCPUs (AMD EPYC 9755).", "the guest's own crystal, relaxed in r²SCAN, in our DFT code (2 atoms): 14 s on 8 vCPUs (AMD EPYC).", "the guest's own crystal, relaxed in r²SCAN+rVV10, in our DFT code (2 atoms): 18 s on 8 vCPUs (AMD EPYC).", "the guest's own crystal, relaxed in PBEsol, in our DFT code (2 atoms): 10 s on 8 vCPUs (AMD EPYC)."]}